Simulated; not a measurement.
{"conductor": "Ru (hcp)", "grain_boundary": "asymmetric 70° boundary (10 -6 -4 1)/(8 -6 -2 -9)", "guest": "C", "series": ["One C atom in each repeat of the asymmetric 70° boundary (10 -6 -4 1)/(8 -6 -2 -9) of Ru (hcp)"], "method_of_the_energies": "Plane-wave PAW DFT in our DFT code, at 0 K, without vibrations or spin–orbit coupling. The periodic cell has 238 atoms, and two boundaries about 16 Å apart, which an inversion makes alike. r²SCAN relaxed its atoms (to 0.015 eV/Å, on a coarser mesh, and without the program's test for saddles) and its third vector. The energies are single points on a mesh of 20 k-points in the whole zone, in a single layer along the normal, with a Gaussian smearing of 0.15 eV extrapolated to none, and with the search for lower electronic states on. Those in PBEsol and RPBE are on r²SCAN's structures, scaled evenly to each method's own bulk volume. The plane waves fade out smoothly around 540 eV in r²SCAN, 510 eV in PBEsol and 510 eV in RPBE. The segregation energy is the cost of moving the guest to the boundary from the perfect crystal, so a negative one favours the boundary. In the perfect crystal the guest has the lowest of 3 forms that r²SCAN relaxed, in holes that a learned potential proposed or in an atom's place. That cell is fixed, and has 144 sites and 66 k-points. Any of the host's atoms that are gained or lost count at the bulk's energy. The clean boundary has the same cutoffs and k-points.", "method_of_the_resistance": "Landauer transmission at zero bias between two semi-infinite perfect crystals, from plane-wave PAW DFT in our DFT code, in r²SCAN, PBEsol and LAK (the meta-GGA of Lebeda, Aschebrock and Kümmel), all on one structure. The junction's potential comes from a slab of 344 atoms, with about 15 Å or more of each crystal, k-points that span 38 Å or more, a Gaussian smearing of 0.1 eV and no search for lower electronic states. Each crystal's potential comes from a bulk run of its own. The plane waves fade out smoothly around 540 eV in r²SCAN, 510 eV in PBEsol and 570 eV in LAK. The conductance per area, G, is averaged over the electrons' energies at 300 K, with the atoms at rest, and is summed over 52 inequivalent k-points in r²SCAN, on a fixed mesh of 10×10. With G₁ and G₂ the perfect crystals' ballistic conductances, the specific resistance is 1/G − (1/G₁ + 1/G₂)/2, a formula that takes the arriving electrons' directions to be randomised. 1 fΩ m² is 10⁻¹⁵ Ω m². The junction is one boundary of the periodic cell, cut midway to the next on each side, and not relaxed again. The program's second, refined self-consistent run was left out.", "structure_found_by": "The clean boundary is the lowest that r²SCAN relaxed after a search on learned potentials. The learned potential PET-MAD relaxed one C atom in each of 152 of the boundary's holes, which gave 94 unlike sites that lie within 4 Å of its plane and beside a disturbed atom. This series takes that potential's three lowest, and others spread evenly over its ranks. This one was number 19 from the lowest, and r²SCAN relaxed it, with no annealing. The guests repeat with the cell.", "tests": "For three lone O and C atoms at such boundaries in Ru and Cu, finer meshes at the boundary changed the segregation energy by at most 0.025 eV (2.5%). A finer sum over k-points, with 15 Å of each crystal in place of 11, changed the added resistance by at most 3% of itself. Thicker grains weren't tested with a guest. Without one, grains about 1.7 times as thick changed the resistance by 7% in MoSi2, by 4% in Cu and by under 2% in seven other conductors. On 15 ordered grain boundaries in 11 conductors, 25 Å of each crystal in the slab changed the resistance by at most 0.5%. As a second code, SIESTA with TBtrans repeated 21 of our smaller general boundaries and faults in PBEsol, on the same structures and by the same formula. Of those, 9 had guests, and all were drawn at random. Our DFT code's whole resistance differed from SIESTA's by a median 0.9%, and by at most 19%.", "lab_check": "We found no usable measurement of what a known amount of an impurity adds to a boundary's resistance. On elemental metals' clean boundaries this method missed its lab check, as in earlier studies, since real polycrystals resisted up to several times as much. These energies haven't been compared with measurements.", "geometry": {"chosen": "At random, from the boundaries with unlike planes on the two sides that fit a small periodic cell, are turned by over 15° and lie over 10° from a symmetric one. It stands for a general boundary, but isn't a draw from a real film's.", "lower grain": {"plane": "(10 -6 -4 1)", "along_x": "[0 -1 1 -2]"}, "upper grain": {"plane": "(8 -6 -2 -9)", "along_x": "[-2 -5 7 0]"}, "disorientation_deg": 70, "that_smallest_equivalent_rotation's_axis_from_the_boundary's_normal_deg": 36, "largest_strain_of_either_grain_in_the_plane_percent": 0.14, "r²SCAN_lattice_constants_A": [2.704, 2.704, 4.262]}, "guests_per_nm2": 0.99, "segregation_energy_eV": {"r²SCAN": -1.23, "PBEsol": -1.17, "RPBE": -1.08}, "resistance": {"r²SCAN": {"specific_resistance_fOhm_m2": 0.838, "conductance_per_fOhm_m2": 0.6794, "perfect_crystal's_ballistic_conductance_per_fOhm_m2": {"lower grain": 1.48, "upper grain": 1.69}, "percent_of_channels_reflected": {"lower grain": 54.2, "upper grain": 59.7}, "percent_that_must_reflect_for_want_of_a_channel_at_the_same_wavevector_of_this_cell": {"lower grain": 0.0, "upper grain": 12.0}, "change_in_the_resistance_on_every_other_k_point_percent": 0.8}, "PBEsol": {"specific_resistance_fOhm_m2": 0.841, "conductance_per_fOhm_m2": 0.6769, "perfect_crystal's_ballistic_conductance_per_fOhm_m2": {"lower grain": 1.48, "upper grain": 1.68}, "percent_of_channels_reflected": {"lower grain": 54.1, "upper grain": 59.7}, "percent_that_must_reflect_for_want_of_a_channel_at_the_same_wavevector_of_this_cell": {"lower grain": 0.0, "upper grain": 13.0}, "change_in_the_resistance_on_every_other_k_point_percent": 0.6}, "LAK": {"specific_resistance_fOhm_m2": 0.847, "conductance_per_fOhm_m2": 0.6758, "perfect_crystal's_ballistic_conductance_per_fOhm_m2": {"lower grain": 1.48, "upper grain": 1.69}, "percent_of_channels_reflected": {"lower grain": 54.5, "upper grain": 59.9}, "percent_that_must_reflect_for_want_of_a_channel_at_the_same_wavevector_of_this_cell": {"lower grain": 0.0, "upper grain": 12.0}, "change_in_the_resistance_on_every_other_k_point_percent": 0.7}}, "its_range_across_methods_as_percent_of_their_mean": 1.0, "resistivity_that_one_such_boundary_across_a_line_every_10_nm_would_add_uOhm_cm": {"r²SCAN": 8.38, "PBEsol": 8.41, "LAK": 8.47}, "the_clean_boundary": {"r²SCAN_energy_J_m2": 2.21, "specific_resistance_fOhm_m2": {"r²SCAN": 0.76, "PBEsol": 0.763, "LAK": 0.765}}, "added_resistance": {"fOhm_m2": {"r²SCAN": 0.078, "PBEsol": 0.078, "LAK": 0.082}, "as_percent_of_the_clean": {"r²SCAN": 10.3, "PBEsol": 10.2, "LAK": 10.7}, "agreement": "Every method has the resistance rise.", "fOhm_m2_on_every_other_k_point": {"r²SCAN": 0.082, "PBEsol": 0.082, "LAK": 0.084}}, "the_boundary": {"about": "In r²SCAN, against the perfect crystal with as many atoms. An atom is disturbed if its dozen or so nearest neighbours lie, as a root mean square, over 0.26 Å from their places on either side. Those counts, the distances and the holes are of the host's atoms alone. A guest's neighbours reach to 1.25 times its shortest bond to another element, allowing for the atoms' sizes.", "guests": [{"height_over_the_boundary's_plane_A": -0.8, "neighbours_A": [["Ru", 1.96], ["Ru", 1.99], ["Ru", 2.01], ["Ru", 2.03], ["Ru", 2.05]], "Voronoi_volume_A3": 10.1, "Bader_charge_e": -0.81}], "the_guest_in_the_bulk": {"sort": "an added atom", "neighbours_A": [["Ru", 2.0], ["Ru", 2.0], ["Ru", 2.0], ["Ru", 2.0], ["Ru", 2.0], ["Ru", 2.0]], "Voronoi_volume_A3": 8.0, "Bader_charge_e": -0.9}, "farthest_that_a_host_atom_moved_A": 0.48, "with_the_guests": {"repeat's_area_A2": 100.7, "excess_volume_A3_per_A2": 0.36, "disturbed_atoms_per_nm2": 37.7, "thickness_of_their_layer_A": 7.0, "change_in_pairs_within_3.24_A_per_nm2": {"Ru–Ru": -17.9}, "shortest_distances_A": {"Ru–Ru": {"here": 2.38, "in_the_bulk": 2.64}}, "roomiest_hole's_distance_to_its_atoms_A": {"here": 2.18, "in_the_bulk": 1.89}}, "clean": {"repeat's_area_A2": 100.7, "excess_volume_A3_per_A2": 0.29, "disturbed_atoms_per_nm2": 38.7, "thickness_of_their_layer_A": 6.9, "change_in_pairs_within_3.24_A_per_nm2": {"Ru–Ru": -16.9}, "shortest_distances_A": {"Ru–Ru": {"here": 2.39, "in_the_bulk": 2.64}}, "roomiest_hole's_distance_to_its_atoms_A": {"here": 2.11, "in_the_bulk": 1.89}}}, "structure": {"repeat_in_the_plane_A": [[9.7382, 0.0, 0.0], [4.1066, 10.3436, 0.0]], "lower_crystal": {"fills_the_heights_below_A": -0.134, "vectors_A": [[-9.7382, 0.0, 0.0], [-4.1066, -10.3436, 0.0], [-3.7427, -2.0334, 0.2681]], "atoms_A": [["Ru", 5.054, 1.687, -1.586], ["Ru", 3.558, 0.169, -0.022]]}, "atoms_between_A": [["Ru", 3.564, 0.168, -0.019], ["Ru", 10.281, 10.175, 0.019], ["Ru", 3.915, 8.493, 0.286], ["Ru", 6.545, 8.136, 0.321], ["Ru", 9.914, 6.444, 0.54], ["Ru", 2.798, 6.114, 0.578], ["Ru", 6.176, 4.418, 0.78], ["Ru", 8.798, 4.07, 0.803], ["Ru", 2.445, 2.377, 1.027], ["Ru", 5.056, 2.048, 1.081], ["Ru", 8.414, 0.344, 1.306], ["Ru", 1.32, 0.017, 1.368], ["Ru", 8.783, 8.659, 1.603], ["Ru", 11.403, 8.314, 1.66], ["Ru", 5.035, 6.62, 1.874], ["Ru", 7.66, 6.284, 1.922], ["Ru", 11.059, 4.58, 2.1], ["Ru", 3.943, 4.251, 2.145], ["Ru", 9.94, 2.198, 2.392], ["Ru", 7.303, 2.558, 2.394], ["Ru", 3.545, 0.504, 2.673], ["Ru", 6.158, 0.201, 2.685], ["Ru", 3.924, 8.84, 2.907], ["Ru", 6.511, 8.492, 2.984], ["Ru", 9.951, 6.783, 3.225], ["Ru", 2.814, 6.476, 3.263], ["Ru", 8.808, 4.404, 3.463], ["Ru", 6.181, 4.764, 3.5], ["Ru", 2.446, 2.695, 3.731], ["Ru", 5.064, 2.394, 3.733], ["Ru", 8.375, 0.727, 3.895], ["Ru", 1.272, 0.34, 4.06], ["Ru", 8.862, 8.995, 4.204], ["Ru", 11.39, 8.694, 4.348], ["Ru", 7.647, 6.644, 4.538], ["Ru", 5.058, 7.01, 4.61], ["Ru", 11.039, 4.883, 4.75], ["Ru", 3.921, 4.642, 4.804], ["Ru", 9.928, 2.552, 4.978], ["Ru", 7.289, 2.93, 5.084], ["Ru", 3.647, 0.801, 5.334], ["Ru", 6.2, 0.53, 5.501], ["Ru", 8.816, 4.9, 6.002], ["C", 12.496, 8.678, 6.023], ["Ru", 9.67, 7.358, 6.07], ["Ru", 12.241, 6.73, 6.088], ["Ru", 7.193, 8.644, 6.112], ["Ru", 9.007, 0.255, 6.243], ["Ru", 6.184, 5.233, 6.262], ["Ru", 5.034, 2.833, 6.29], ["Ru", 2.359, 2.878, 6.438], ["Ru", 4.65, 8.302, 6.709], ["Ru", 1.696, 0.282, 6.745], ["Ru", 3.724, 4.901, 7.241], ["Ru", 9.65, 2.431, 7.422], ["Ru", 10.845, 4.897, 7.481], ["Ru", 11.374, 9.159, 7.598], ["Ru", 7.083, 1.76, 7.628], ["Ru", 7.787, 6.781, 7.912], ["Ru", 8.929, 9.136, 8.141], ["Ru", 4.323, 1.396, 8.159], ["Ru", 8.037, 4.213, 8.171], ["Ru", 5.212, 6.477, 8.545], ["Ru", 5.571, 3.785, 8.616], ["Ru", 6.245, 8.868, 8.696], ["Ru", 1.71, 1.239, 8.92], ["Ru", 2.501, 6.193, 9.088], ["Ru", 2.835, 3.511, 9.122], ["Ru", 8.884, 0.761, 9.237], ["Ru", 3.664, 8.502, 9.33], ["Ru", 9.608, 5.786, 9.599], ["Ru", 6.221, 0.373, 9.751], ["Ru", 10.012, 3.179, 9.759], ["Ru", 10.747, 8.169, 9.888], ["Ru", 6.983, 5.403, 10.157], ["Ru", 7.377, 2.715, 10.204], ["Ru", 8.113, 7.787, 10.357], ["Ru", 3.631, 0.025, 10.374], ["Ru", 4.378, 5.041, 10.635], ["Ru", 4.751, 2.376, 10.69], ["Ru", 5.129, 10.016, 10.892], ["Ru", 5.512, 7.424, 10.964], ["Ru", 11.522, 4.691, 11.218], ["Ru", 2.158, 2.043, 11.324], ["Ru", 12.235, 9.645, 11.45], ["Ru", 2.89, 7.063, 11.512], ["Ru", 8.868, 4.305, 11.749], ["Ru", 9.252, 1.657, 11.775], ["Ru", 9.606, 9.284, 11.977], ["Ru", 9.997, 6.672, 12.044], ["Ru", 6.253, 3.914, 12.269], ["Ru", 6.626, 1.283, 12.291], ["Ru", 7.003, 8.916, 12.517], ["Ru", 7.376, 6.315, 12.58], ["Ru", 3.648, 3.561, 12.809], ["Ru", 4.018, 0.933, 12.852], ["Ru", 4.375, 8.551, 13.074], ["Ru", 4.757, 5.934, 13.102], ["Ru", 10.737, 3.191, 13.349], ["Ru", 1.386, 0.571, 13.391], ["Ru", 11.494, 8.184, 13.6], ["Ru", 11.873, 5.563, 13.652], ["Ru", 8.123, 2.815, 13.87], ["Ru", 8.505, 0.196, 13.919], ["Ru", 8.872, 7.812, 14.138], ["Ru", 9.247, 5.205, 14.188], ["Ru", 5.512, 2.45, 14.408], ["Ru", 9.992, 10.175, 14.451], ["Ru", 6.248, 7.447, 14.674], ["Ru", 6.628, 4.832, 14.716], ["Ru", 2.887, 2.085, 14.947], ["Ru", 7.367, 9.808, 14.987], ["Ru", 3.63, 7.072, 15.211], ["Ru", 4.008, 4.457, 15.257], ["Ru", 10.0, 1.715, 15.485], ["Ru", 4.746, 9.447, 15.532], ["Ru", 10.743, 6.708, 15.748], ["Ru", 11.122, 4.092, 15.795], ["Ru", 7.381, 1.348, 16.021], ["Ru", 11.865, 9.073, 16.062]], "upper_crystal": {"fills_the_heights_above_A": 16.172, "vectors_A": [[-9.7382, 0.0, 0.0], [-4.1066, -10.3436, 0.0], [0.7426, 4.988, 0.2679]], "atoms_A": [["Ru", 8.123, 6.337, 16.284], ["Ru", 8.501, 3.72, 16.328]]}}, "run_times": ["relaxations of the guest in the boundary's holes, on the learned potential PET-MAD (238 atoms): 542 s on 32 vCPUs (AMD EPYC).", "r²SCAN relaxation of the boundary with its guest, in our DFT code (238 atoms): 22 s on one H200.", "r²SCAN single points of the grains' perfect crystals, in our DFT code, 2 runs (2 atoms): 10 to 12 s each on one H200.", "r²SCAN relaxation of the clean boundary, in our DFT code (236 atoms): 16 s on one H200.", "relaxations of the guest in the perfect crystal's holes, on the learned potential PET-MAD (145 atoms): 63 s on 16 vCPUs (Intel Xeon).", "r²SCAN relaxation of the guest in the perfect crystal, in our DFT code, 3 runs (144 to 145 atoms): 190 to 307 s each on 16 vCPUs (AMD EPYC).", "r²SCAN single point of the perfect supercell, in our DFT code (144 atoms): 56 s on 16 vCPUs (AMD EPYC).", "r²SCAN single point of the guest in the perfect crystal, in our DFT code (145 atoms): 96 s on one H200.", "r²SCAN single point of the perfect supercell, in our DFT code (144 atoms): 72 s on one H200.", "PBEsol relaxation of the bulk, in our DFT code (2 atoms): 8 s on 16 vCPUs (AMD EPYC).", "PBEsol single point of the guest in the perfect crystal, in our DFT code (145 atoms): 54 s on one H200.", "PBEsol single point of the perfect supercell, in our DFT code (144 atoms): 40 s on one H200.", "RPBE relaxation of the bulk, in our DFT code (2 atoms): 9 s on 16 vCPUs (AMD EPYC).", "RPBE single point of the guest in the perfect crystal, in our DFT code (145 atoms): 67 s on one H200.", "RPBE single point of the perfect supercell, in our DFT code (144 atoms): 44 s on one H200.", "r²SCAN single point of the bicrystal with its guests, in our DFT code (238 atoms): 101 s on one H100.", "PBEsol single point of the bicrystal with its guests, in our DFT code (238 atoms): 49 s on one H200.", "PBEsol single points of the grains' perfect crystals, in our DFT code (2 atoms): 13 s on one H200.", "RPBE single point of the bicrystal with its guests, in our DFT code (238 atoms): 57 s on one H200.", "RPBE single points of the grains' perfect crystals, in our DFT code (2 atoms): 9 s on one H200.", "r²SCAN single point of the bicrystal, in our DFT code (236 atoms): 90 s on one H200.", "PBEsol single point of the bicrystal, in our DFT code (236 atoms): 50 s on one H200.", "RPBE single point of the bicrystal, in our DFT code (236 atoms): 46 s on one H200.", "r²SCAN transmission in our DFT code, 2 runs (343 to 344 atoms): 297 to 316 s each on one H200.", "PBEsol transmission in our DFT code, 2 runs (343 to 344 atoms): 279 to 292 s each on one H200.", "LAK transmission in our DFT code, 2 runs (343 to 344 atoms): 324 to 339 s each on one H200.", "r²SCAN relaxation of the boundary with its guests taken out again, in our DFT code (236 atoms): 24 s on one H200."]}